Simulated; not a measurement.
{"formula": "SrEuI4", "space_group": "P2/m", "property": "one free layer's structure and bands, and the energy to peel it off the crystal", "method": {"name": "r²SCAN+rVV10, with HSE06 for the gap that is marked so", "program": "our DFT code", "known_error": "Layers with moments or a Hubbard U are all but untested against measurement, and in our tests of r²SCAN+rVV10 on others its exfoliation energies lay within the wide scatter of measurements for three crystals and 35% under the one measurement for a fourth, the gaps of 11 monolayers were on average a fifth narrower than tunnelling spectra give on a substrate (which itself narrows them), and the ionisation energies of three dichalcogenides were within 0.15 eV of the usual values on a substrate, so that with the narrow gaps their affinities came out 0.4 to 0.6 eV too large, while wide-gap BN's ionisation energy was 1.5 eV too small. Those tests were all without HSE06."}, "notes": ["The layer's other figures leave out spin–orbit coupling.", "The free layer keeps the order of spins that it has within the crystal, and no other was tried.", "The shortest contact between the crystal's layers is I–I.", "The layer was relaxed with about 14 Å of vacuum between its images, keeping its symmetry, and wasn't tested for distortions or unstable vibrations. Its cell is converged to about 0.3% by its stress, with any steps made between relaxations in fixed cells.", "The space group and the ground state are the bulk crystal's, as are the sizes of the errors in the later notes, though their warnings about the method hold for the layer too.", "The remaining notes are on the crystal's structure and ground state.", "r²SCAN can make the volume of a compound of divalent Eu 5% too small.", "r²SCAN puts europium's filled 4f states too high, so the real gap may be much wider than r²SCAN's.", "With spin–orbit coupling a gap in r²SCAN+rVV10 is usually too narrow, so it needn't be nearer the real one than the gap without.", "r²SCAN+rVV10 can choose the wrong magnetic order, or give one to a crystal that really has none."], "caution": "Some of these results are doubtful; see the notes after them.", "structure": {"free_layer": {"layer_group_in_its_standard_setting": "p2/m11", "cell": {"a": 4.694, "b": 8.139, "gamma": 90.0}, "columns": ["element", "x", "y", "height_Å", "moment_within_its_sphere_μB"], "atoms": [["Sr", 0.0, 0.0, 0.0, 0.0], ["Eu", 0.5, 0.5, 0.0, 6.93], ["I", 0.5, 0.1699, -1.822, -0.01], ["I", 0.0, 0.6637, -1.812, -0.02], ["I", 0.0, 0.3363, 1.812, -0.02], ["I", 0.5, 0.8301, 1.822, -0.01]], "relaxed_in": "r²SCAN+rVV10"}, "bulk_crystal": {"cell": {"a": 7.477, "b": 4.708, "c": 8.162, "beta": 111.32}, "sites": [["Sr", "1a", 0, 0, 0], ["Eu", "1f", 0, 0.5, 0.5], ["I", "2m", 0.2582, 0, 0.7497], ["I", "2n", 0.2592, 0.5, 0.2561]], "relaxed_in": "r²SCAN+rVV10", "starting_structure": "a calculated one from the Alexandria database"}}, "values": {"exfoliation_energy_meV_per_Å2": 9.6, "exfoliation_energy_meV_per_atom": 62, "layer_band_gap_eV": 1.38, "layer_gap_is_direct": true, "layer_valence_top_at": "Γ", "layer_conduction_bottom_at": "Γ", "layer_band_gap_hse06_eV": 3.44, "layer_band_gap_with_spin_orbit_eV": 1.11, "layer_ionisation_energy_eV": 4.27, "layer_electron_affinity_eV": 2.88, "layer_magnetic_order": "ferromagnetic", "layer_net_moment_μB_per_formula_unit": 7.0, "layer_thickness_between_outermost_nuclei_Å": 3.64, "layer_strain_when_freed_percent": -0.3, "layer_spacing_in_the_crystal_Å": 6.97, "shortest_contact_between_layers_Å": 4.29}, "ground_state": {"method": "r²SCAN+rVV10", "program": "our DFT code", "energy_above_hull_meV_per_atom": 14, "magnetic_order": "ferromagnetic", "kind_of_order_is_decided_in_this_method": false}, "notes_on_the_results": {"notes": ["Where the edges lie is less sure than the gap, since other valleys may come close.", "In HSE06, by our DFT code, at the same positions and without spin–orbit coupling, the layer's gap is 3.44 eV. With divalent europium this gap depends on the code: VASP's is usually about 0.3 eV narrower than our DFT code's. The crystal's gap in HSE06 is 3.20 eV.", "In our DFT code's r²SCAN+rVV10, the layer's gap is 1.11 eV with spin–orbit coupling and 1.38 eV without. The run with the coupling was started with the spins along the layer's normal.", "The remaining notes are on the crystal's structure and ground state.", "The magnetic order is undecided, since the lowest states are too close to rank with confidence.", "The gap depends on the order: in r²SCAN+rVV10 and on the same k-points, another state, with opposed spins and no net moment, has a gap that is 0.10 eV wider."]}, "run_times": {"this_property": ["Our DFT code, r²SCAN+rVV10 single point, 11 runs (6 atoms, spin-polarised): from 22 s to 34 s (both of those: 60 k-points) on 4 vCPUs (Intel Xeon), summing to 5.1 min.", "Our DFT code, r²SCAN+rVV10 relaxation in a fixed cell, 4 runs (6 atoms, 15 k-points, spin-polarised, cell with vacuum, 4 steps): 9 to 11 s each on 16 vCPUs (AMD EPYC), summing to 41 s.", "Our DFT code, r²SCAN+rVV10 single point with band energies, 5 runs (6 atoms, 15 k-points, spin-polarised, cell with vacuum): from 15 s (bands at 27 k-points) to 23 s (bands at 52 k-points) on 16 vCPUs, summing to 97 s.", "Our DFT code, HSE06 single point with band energies (6 atoms, 18 k-points, bands at 4 k-points, spin-polarised): 52 s on 32 vCPUs (Intel Xeon).", "Our DFT code, HSE06 single point with band energies (6 atoms, 45 k-points, bands at 4 k-points, spin-polarised): 26 s on 16 vCPUs (AMD EPYC).", "Our DFT code, r²SCAN+rVV10+SOC single point with band energies, 2 runs (6 atoms, 15 k-points, cell with vacuum): 17 s (with a search for the band edges over many further k-points) and 18 s (bands at 13 k-points) on 16 vCPUs (AMD EPYC).", "Together these used 1.7 vCPU-hours."]}}